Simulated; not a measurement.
{"formula": "CaSn(SO4)3", "space_group": "R3c", "property": "piezoelectric response", "method": {"name": "r²SCAN, from the Berry phases and stresses of strained cells, the Born charges and the vibrations at Γ, at 0 K", "program": "dft", "known_error": "In our tests of r²SCAN on three crystals like wurtzite, d₃₃ was 2 to 20% from the measured one, and a soft crystal's coefficients, or those whose electrons' and atoms' parts largely cancel, can be much further off."}, "notes": ["The coefficients are the independent ones of one domain, in Voigt's notation, with x along a and y in the plane of a and b. e is for a held strain, and d for a free crystal. Both change sign in the inverted crystal.", "The values leave out spin–orbit coupling.", "The remaining notes are on the crystal's structure and ground state.", "The gap in r²SCAN is typically 20 to 30% too narrow, by our tests."], "caution": "Some of these results are doubtful; see the notes after them.", "values": {"largest_longitudinal_e_C_per_m2": null, "largest_longitudinal_d_pC_per_N": null, "largest_shear_d_pC_per_N": null, "size_of_hydrostatic_d_pC_per_N": null, "largest_longitudinal_g_mV_m_per_N": null, "largest_thickness_coupling_k2_percent": null, "largest_shear_thickness_coupling_k2_percent": null, "largest_clamped_film_e31f_C_per_m2": null, "largest_harvesting_figure_GPa": null, "e_C_per_m2": null, "d_pC_per_N": null}, "structure": {"cell": {"a": 8.771, "c": 23.347}, "sites": [["Ca", "6a", 0, 0, -0.0019], ["Sn", "6a", 0, 0, 0.2083], ["S", "18b", 0.0803, 0.3644, 0.2786], ["O", "18b", 0.101, 0.2096, 0.2628], ["O", "18b", 0.0703, 0.4294, 0.6322], ["O", "18b", 0.1308, 0.4866, 0.2315], ["O", "18b", 0.2111, 0.4408, 0.3277]], "relaxed_in": "r²SCAN", "starting_structure": "a calculated one from the Materials Project"}, "ground_state": {"method": "r²SCAN", "program": "dft", "energy_above_hull_meV_per_atom": 0, "magnetic_order": "none"}, "notes_on_the_results": {"notes": ["The numbers that follow are only as calculated, and are too unsure to count as results. A small error in the forces would change the coefficients e by more than a quarter, mostly through the vibration at 28 cm⁻¹. That vibration's kinetic energy is 97% O.", "Piezoelectric stress coefficients, with x along a and y in the plane of a and b: e₁₅ = −0.11, e₂₂ = 0.14, e₃₁ = 0.10 and e₃₃ = 0.20 C/m². Strain coefficients, for a free crystal, as calculated but too unsure to count: d₁₅ = −6.1, d₂₂ = 5.4, d₃₁ = −1.3 and d₃₃ = 4.0 pC/N.", "Elastic constants, with the atoms free and no field: C₁₁ = 86.2, C₁₂ = 38.8, C₁₃ = 65.8, C₃₃ = 91.8, C₄₄ = 51.9 and C₁₄ = −18.9 GPa.", "The longitudinal e is largest in size along c, at +0.20 C/m². Of that, −0.11 comes from the electrons with the atoms held, and +0.31 from the atoms' shifts, to which the vibration at 254 cm⁻¹ (62% Ca and 33% O, by kinetic energy) gives +0.34.", "A plate's most nearly longitudinal thickness vibration has a coupling k² of up to 0.8%, with the plate's normal along c. Along it, the static permittivity with the cell held is 5.7, and the stiffness against stretching is 92 GPa. A shear thickness vibration's k² is too unsure to count as a result, since a small error in the forces would change it by more than a quarter.", "A clamped film's transverse coefficient e₃₁,f is too unsure to count as a result, since a small error in the forces would change it by more than a quarter.", "The strain coefficients d are too unsure to count one by one, since together they would change by more than a quarter with C₁₁, C₂₂, … C₆₆ each 1 GPa stiffer and the vibrations stiffer by their likely error. Most of that change comes from the vibrations, the lowest of which is at 28 cm⁻¹. So stiffened, the largest longitudinal d would be 3.2 pC/N, a plate's largest voltage coefficient g would be 63.1 mV m/N and the largest shear coefficient would be 5.1 pC/N. The hydrostatic coefficient, which is the polarisation that an equal pressure on all sides gives, is less sensitive, and is 1.4 pC/N in size. For a field along the polar axis, in whichever sense gives the larger result, the least of the three principal strain coefficients is −1.3 pC/N.", "Those oversensitive figures came out as follows: the shear k² 3.9%, e₃₁,f 0.32 C/m², e₃₁,f²/ε 1.9 GPa, the largest longitudinal d 6.6 pC/N, a plate's largest g 118.2 mV m/N and the largest shear coefficient 12.4 pC/N.", "The lowest vibration at Γ, at 28 cm⁻¹, is too near zero to tell whether the crystal would distort.", "The remaining notes are on the crystal's structure and ground state.", "The crystal's relaxation moved far from the starting structure."]}, "run_times": {"this_property": ["r²SCAN DFPT Γ-point phonons, permittivity and Born charges with their ground state (34 atoms, 25 k-points, further k-points of its own for the field's response): 83 s on 16 vCPUs (AMD EPYC).", "r²SCAN single point with Berry-phase polarisation, 5 runs (34 atoms, 3×3×3 k-mesh): 21 to 46 s each on 4 vCPUs, summing to 3.0 min.", "Together these used 34 vCPU-minutes."]}}